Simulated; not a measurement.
{"formula": "C6H6N4O8", "space_group": "P-1", "property": "spin–orbit splittings at the band edges", "method": {"name": "r²SCAN with spin–orbit coupling", "program": "dft", "known_error": "In our tests on 11 semiconductors with no atom heavier than tellurium, r²SCAN's split-off energies were typically 5% under the measured ones (in Carrier and Wei, arXiv:cond-mat/0403409), while its gaps are usually too narrow, and its spin splittings have had only one test against measurement (Sakano et al., arXiv:1205.3005)."}, "notes": ["The bands, and so the gap, were made self-consistent with spin–orbit coupling, with no atom moved.", "The crystal has an inversion, which with time reversal keeps every level twofold, so no band's spins are split.", "Coordinates of k are in the reciprocal axes of the conventional cell.", "The remaining notes are on the crystal's structure and ground state.", "In a crystal of molecules, the gap in r²SCAN+rVV10 was typically 35 to 45% narrower than by G₀W₀ in our tests."], "values": {"r²SCAN_gap_without_the_coupling_eV": 3.3, "r²SCAN_gap_with_the_coupling_eV": 3.3, "valence_top_at": "zone-boundary point k = (0.5, 0, 0.5)", "conduction_bottom_at": "zone-boundary point k = (0, 0.5, 0)", "valence_spin_splitting_meV": 0, "valence_spin_splitting_coefficient_α_eV_Å": 0, "conduction_spin_splitting_meV": 0, "conduction_spin_splitting_coefficient_α_eV_Å": 0}, "structure": {"cell": {"a": 6.715, "b": 7.595, "c": 8.58, "alpha": 81.52, "beta": 75.09, "gamma": 79.06}, "sites": [["C", "2i", 0.0466, 0.2728, 0.3494], ["C", "2i", 0.078, 0.54, 0.6991], ["C", "2i", 0.1634, 0.8785, 0.7687], ["C", "2i", 0.268, 0.6776, 0.4752], ["C", "2i", 0.2876, 0.6932, 0.8179], ["C", "2i", 0.4028, 0.7759, 0.5513], ["H", "2i", -0.0149, 0.432, 0.7279], ["H", "2i", 0.1476, 0.977, 0.852], ["H", "2i", 0.2076, 0.2788, 0.3464], ["H", "2i", 0.3394, 0.6907, 0.9279], ["H", "2i", 0.3406, 0.6615, 0.3481], ["H", "2i", 0.4589, 0.1904, 0.5378], ["O", "2i", 0.0629, 0.7725, 0.4886], ["O", "2i", 0.182, 0.8884, 0.1346], ["O", "2i", 0.1991, 0.2514, 0.8766], ["O", "2i", 0.2391, 0.5055, 0.5588], ["O", "2i", 0.2856, 0.9347, 0.6151], ["O", "2i", 0.325, 0.3944, 0.021], ["O", "2i", 0.364, 0.0143, 0.2493], ["O", "2i", 0.463, 0.6679, 0.6862], ["N", "2i", 0.0406, 0.1463, 0.2413], ["N", "2i", 0.1594, 0.553, 0.8376], ["N", "2i", 0.2056, 0.0065, 0.208], ["N", "2i", 0.2362, 0.3874, 0.9151]], "relaxed_in": "r²SCAN+rVV10", "starting_structure": "a measured one from the Crystallography Open Database"}, "ground_state": {"method": "r²SCAN+rVV10", "program": "dft", "energy_above_hull_meV_per_atom": 562, "magnetic_order": "none"}, "notes_on_the_results": {"notes": ["Without the coupling, neither edge is a threefold level that lies clear of the other bands, so no split-off energy is given."]}, "run_times": {"this_property": ["r²SCAN single point, 2 runs (48 atoms): 8 s (36 k-points) and 22 s (100 k-points) on 16 vCPUs.", "r²SCAN single point with band energies, 3 runs (48 atoms, 36 k-points): from 19 s (bands at 30 k-points) to 37 s (bands at 106 k-points) on 16 vCPUs (Intel Xeon), summing to 78 s.", "r²SCAN+SOC single point with band energies (48 atoms, 36 k-points, with a search for the band edges over many further k-points): 40 s on 16 vCPUs (Intel Xeon).", "Together these used 39 vCPU-minutes."]}}